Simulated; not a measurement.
{"material": "amorphous SiO₂/largely crystalline HfO₂ with an oxide layer of 75% Sn and 25% Nd", "family": "dipole layers between amorphous silica and largely crystalline hafnia", "design": {"dopant": "Sn", "codopant": "Nd", "share": 25}, "added_cations_1e14_per_cm2": {"Nd": 1.81, "Sn": 5.44}, "method": "Learned potentials made this structure. NEP89 quenched the two films, and PET-MAD relaxed them, and then, with every mass set to 25 u, melted the middle of the stack at 5000 K, held it at 3200 K for 4.5 ps, cooled it to 1400 K in 9 ps and then to 100 K, and relaxed it. r²SCAN in our DFT code at 500 eV (PAW, Γ point, dipole correction) then relaxed it for up to 12 steps, towards 0.12 eV/Å. Atoms tagged 0 stayed where the potentials put them, and those tagged 2 moved as one body. The undoped stacks' and crystalline oxides' values were calculated beforehand in our DFT code, with the same PAW files. A threshold shift is the vacuum step of a blank, which is the same stack with a layer of HfO₂, less this stack's. The learned potential is poor for open 4f shells, so it melted La in place of Nd, and only the DFT relaxation tells the two apart. There Nd is trivalent, with its 4f electrons held in the core, so their levels are left out of the gap.", "check_against_measurements": "This method missed its check: for six elements, differences between mean shifts were 0.32 V off, where 0.25 was allowed and predicting no change gives 0.44. That supports a large change's direction, and not its size. The other quantities are unchecked. No measured shift was compared for Nd. No measured shift was compared for Sn.", "limits": "There is no silicon channel, gate metal or fixed charge, and the layer was put at the interface by hand. The potentials have no explicit long-range electrostatics. PET-MAD's energies favour large dipoles more than r²SCAN's do, so it probably exaggerates differences between layers. The slab's free faces can set its gap. The melt's height is fixed by an assumed volume for each oxide, which the added thickness mostly repeats.", "note": "This is one small glass. Its step scatters from glass to glass by 0.6 to 1.2 V, depending on the layer, so only the mean of many is a prediction. A state's shares are as our DFT code divides it among the atoms, and another division would give other shares.", "caution": "Some of these results are doubtful; see the notes after them.", "zero_of_the_shifts": "The blank only adds HfO₂ to HfO₂, which should shift nothing, yet its vacuum step lies 0.26 ± 0.05 V from that of the stack with no layer, for an unknown cause. So the zero of these shifts is unsure by about that much, and those from the blank were mostly more negative than the measured ones. This layer's mean shift is negative from the blank and positive from the stack with no layer, so the calculation doesn't show which way it moves a threshold.", "threshold_shift_of_all_cells_V": {"mean": -0.174, "standard_error": 0.07, "cells": 122, "mean_from_the_stack_with_no_layer": 0.072}, "r2SCAN": {"vacuum_step_hafnia_less_silica_eV": -2.109, "slab_gap_eV": 2.98, "highest_filled_state_shares": {"O": 0.96, "Si": 0.03, "Hf": 0.0, "Sn": 0.0, "Nd": 0.01}, "lowest_empty_state_shares": {"O": 0.59, "Si": 0.03, "Hf": 0.08, "Sn": 0.29, "Nd": 0.01}, "threshold_shift_V": 0.106, "largest_force_left_eV_per_angstrom": 0.049, "dopants": {"Nd": {"effective_coordination_number": 5.73, "oxygen_bond_angstrom": 2.433, "share_of_its_oxygens_on_Si": 0.73, "share_of_its_oxygens_on_Hf": 0.36}, "Sn": {"effective_coordination_number": 5.17, "oxygen_bond_angstrom": 2.04, "share_of_its_oxygens_on_Si": 0.41, "share_of_its_oxygens_on_Hf": 0.59}}, "Si_O_Si_bridges": 38, "oxygens_on_one_Si": 22, "O_O_bonds": 0}, "structure_from_the_learned_potentials": {"cell_angstrom": [10.5, 10.5, 30.0], "elements": "O O Si O Si Si Si O O O O Si O O O O O O O Si O Si O Si O Si Si O O Si O Si O O O O O Si O O Si O Si Si O O Si O O O O Si Si O O O Si O Si O O O O O O O O Si O Si Si O Hf O O Hf O Hf O O Hf O Hf O O O O O Hf Hf O O Hf O O O O Hf O O Hf O O O O O O O Hf Hf O O O O Hf O Hf O Hf Hf O O Hf Hf Hf O O Hf O O Hf O Hf O O O O Hf O Hf O O O O Sn O Sn O O Nd O O O Sn O O O O O Sn Sn O O Nd O Sn O", "tags": "01110001101101101001010101101101101111000100010111111011000110001001110122111111122221211221121121211211112212212122222112221121222221112211212111111111111111111111111", "positions_angstrom": [[1.367, 3.552, 9.3], [0.513, 2.512, 11.733], [6.936, 4.786, 9.791], [4.098, 5.312, 13.297], [2.68, 0.043, 7.505], [1.785, 3.06, 7.804], [7.221, 2.867, 6.189], [3.794, 0.521, 11.829], [9.185, 9.338, 11.332], [1.906, 1.447, 7.737], [8.22, 1.15, 10.809], [3.025, 9.616, 12.068], [5.672, 4.278, 8.892], [2.827, 9.856, 19.356], [5.92, 7.423, 12.685], [3.459, 10.0, 8.851], [5.472, 0.805, 13.908], [0.466, 3.497, 6.879], [2.461, 7.602, 8.83], [9.088, 3.234, 16.865], [6.526, 1.433, 5.788], [1.995, 0.172, 16.808], [8.234, 2.994, 7.541], [7.856, 10.106, 10.815], [9.153, 5.465, 6.811], [6.864, 6.117, 12.51], [6.823, 10.239, 13.771], [6.089, 9.77, 7.022], [6.897, 9.916, 12.175], [4.748, 1.574, 12.592], [8.081, 5.749, 9.129], [0.234, 8.931, 11.165], [2.306, 4.352, 11.697], [5.876, 3.805, 6.402], [9.004, 1.659, 17.282], [0.342, 7.406, 11.71], [6.304, 5.435, 11.131], [0.988, 3.783, 10.875], [10.291, 7.312, 8.124], [7.688, 7.738, 7.599], [4.943, 3.433, 7.712], [7.887, 0.807, 14.448], [8.811, 6.591, 7.932], [9.366, 3.856, 6.659], [3.839, 0.305, 6.357], [3.617, 8.517, 10.992], [5.399, 0.698, 6.754], [10.371, 4.987, 10.892], [8.426, 6.474, 12.167], [6.803, 5.23, 13.868], [3.45, 9.019, 13.502], [9.983, 6.047, 12.063], [7.54, 2.476, 11.45], [5.242, 8.067, 8.812], [7.751, 3.498, 10.249], [7.745, 3.437, 15.878], [3.756, 8.474, 9.383], [8.5, 3.417, 5.269], [6.584, 8.789, 8.189], [3.799, 2.707, 13.196], [10.433, 5.32, 13.446], [1.533, 9.385, 7.208], [3.312, 3.668, 7.502], [7.314, 9.8, 9.238], [5.927, 2.165, 11.678], [0.505, 9.265, 9.601], [5.182, 1.82, 7.944], [1.15, 0.145, 19.692], [8.258, 2.932, 12.79], [3.037, 4.134, 13.118], [1.046, 8.33, 8.387], [1.396, 9.774, 11.967], [8.384, 9.66, 23.196], [4.886, 0.596, 24.724], [8.283, 6.86, 20.478], [3.209, 2.9, 20.634], [1.299, 6.943, 20.69], [6.548, 8.394, 16.77], [8.391, 9.354, 21.012], [3.039, 6.946, 18.865], [10.33, 2.871, 20.497], [10.131, 5.528, 22.915], [1.379, 4.409, 23.2], [3.134, 0.272, 22.912], [3.132, 5.52, 22.906], [10.018, 0.951, 19.943], [10.134, 0.278, 22.904], [4.6, 5.505, 17.246], [1.406, 5.482, 19.184], [6.634, 6.996, 24.297], [1.382, 0.594, 24.725], [4.87, 4.111, 21.125], [3.408, 7.168, 16.783], [1.379, 3.036, 24.675], [10.117, 6.701, 18.656], [1.76, 9.011, 16.751], [4.878, 3.038, 24.679], [8.033, 5.912, 18.649], [3.131, 2.994, 22.718], [6.33, 7.133, 18.797], [6.66, 3.085, 20.57], [8.381, 5.848, 24.731], [5.131, 3.305, 15.759], [1.731, 1.552, 20.513], [4.766, 6.934, 20.8], [10.394, 3.671, 15.952], [10.132, 8.251, 22.718], [6.632, 8.249, 22.714], [6.572, 8.265, 20.546], [10.133, 6.998, 24.303], [4.883, 5.847, 24.72], [4.857, 9.448, 20.976], [10.134, 3.002, 22.717], [8.516, 3.849, 21.005], [3.134, 6.993, 24.293], [3.133, 8.246, 22.71], [10.134, 1.744, 24.298], [6.634, 0.277, 22.907], [6.634, 1.742, 24.302], [4.75, 0.068, 18.647], [6.622, 9.61, 18.987], [8.384, 0.595, 24.724], [1.383, 9.66, 23.196], [3.133, 1.743, 24.303], [10.007, 8.004, 20.617], [3.516, 0.767, 17.122], [8.382, 8.29, 24.67], [3.074, 8.224, 20.583], [4.882, 8.288, 24.668], [8.385, 3.036, 24.672], [4.882, 4.405, 23.2], [6.634, 5.524, 22.908], [8.383, 4.412, 23.202], [4.622, 8.756, 17.384], [6.507, 4.555, 19.183], [1.194, 9.533, 21.074], [1.385, 8.288, 24.669], [4.884, 9.659, 23.196], [3.184, 4.28, 19.125], [8.462, 0.28, 18.679], [1.385, 5.847, 24.726], [1.4, 4.191, 21.091], [6.628, 2.998, 22.721], [1.759, 5.613, 17.063], [6.115, 5.112, 15.711], [0.606, 3.656, 18.824], [4.796, 5.627, 19.288], [1.491, 1.114, 15.594], [7.395, 6.396, 16.7], [10.131, 2.29, 13.746], [6.294, 0.579, 17.14], [5.124, 7.064, 15.487], [4.682, 1.782, 19.802], [6.508, 1.837, 15.646], [1.176, 0.755, 18.1], [10.451, 9.285, 19.005], [7.434, 1.567, 19.722], [8.806, 4.214, 18.088], [2.057, 4.051, 14.473], [10.366, 8.242, 17.225], [4.225, 7.23, 13.664], [10.134, 7.132, 15.66], [6.652, 9.096, 14.881], [2.433, 3.09, 16.709], [2.557, 6.865, 14.95], [0.857, 5.661, 15.16], [8.502, 9.04, 17.298]]}, "structure_after_r2SCAN": {"cell_angstrom": [10.5, 10.5, 30.0], "elements": "O O Si O Si Si Si O O O O Si O O O O O O O Si O Si O Si O Si Si O O Si O Si O O O O O Si O O Si O Si Si O O Si O O O O Si Si O O O Si O Si O O O O O O O O Si O Si Si O Hf O O Hf O Hf O O Hf O Hf O O O O O Hf Hf O O Hf O O O O Hf O O Hf O O O O O O O Hf Hf O O O O Hf O Hf O Hf Hf O O Hf Hf Hf O O Hf O O Hf O Hf O O O O Hf O Hf O O O O Sn O Sn O O Nd O O O Sn O O O O O Sn Sn O O Nd O Sn O", "tags": "01110001101101101001010101101101101111000100010111111011000110001001110122111111122221211221121121211211112212212122222112221121222221112211212111111111111111111111111", "positions_angstrom": [[1.367, 3.552, 9.3], [0.535, 2.664, 11.704], [6.956, 4.766, 9.748], [4.169, 5.418, 13.163], [2.68, 0.043, 7.505], [1.785, 3.06, 7.804], [7.221, 2.867, 6.189], [3.746, 0.624, 11.622], [9.189, 9.368, 11.339], [1.906, 1.447, 7.737], [8.309, 1.181, 10.769], [3.011, 9.744, 12.002], [5.672, 4.278, 8.892], [2.672, 10.085, 18.908], [5.942, 7.534, 12.394], [3.459, 10.0, 8.851], [5.447, 0.979, 13.697], [0.466, 3.497, 6.879], [2.461, 7.602, 8.83], [9.04, 3.321, 16.68], [6.526, 1.433, 5.788], [1.858, 0.334, 16.343], [8.234, 2.994, 7.541], [7.886, 10.148, 10.766], [9.153, 5.465, 6.811], [6.888, 6.223, 12.331], [6.778, 10.391, 13.622], [6.089, 9.77, 7.022], [6.859, 10.011, 12.053], [4.723, 1.683, 12.349], [8.081, 5.749, 9.129], [0.236, 8.971, 11.164], [2.274, 4.597, 11.578], [5.876, 3.805, 6.402], [8.921, 1.735, 16.967], [0.378, 7.443, 11.694], [6.296, 5.383, 11.079], [0.98, 3.911, 10.816], [10.291, 7.312, 8.124], [7.688, 7.738, 7.599], [4.943, 3.433, 7.712], [7.855, 0.922, 14.324], [8.811, 6.591, 7.932], [9.366, 3.856, 6.659], [3.839, 0.305, 6.357], [3.575, 8.533, 11.002], [5.399, 0.698, 6.754], [10.345, 5.088, 10.697], [8.415, 6.612, 11.908], [6.928, 5.447, 13.736], [3.567, 9.234, 13.422], [9.938, 6.11, 11.878], [7.537, 2.49, 11.342], [5.242, 8.067, 8.812], [7.828, 3.507, 10.16], [7.667, 3.666, 15.82], [3.756, 8.474, 9.383], [8.5, 3.417, 5.269], [6.584, 8.789, 8.189], [3.791, 2.843, 12.909], [10.286, 5.28, 13.241], [1.533, 9.385, 7.208], [3.312, 3.668, 7.502], [7.314, 9.8, 9.238], [5.91, 2.176, 11.398], [0.505, 9.265, 9.601], [5.182, 1.82, 7.944], [1.046, 0.377, 19.228], [8.086, 2.979, 12.744], [3.064, 4.276, 12.947], [1.046, 8.33, 8.387], [1.386, 9.83, 11.953], [8.215, 9.9, 22.703], [4.717, 0.835, 24.23], [8.183, 7.06, 20.079], [3.023, 3.12, 20.156], [1.173, 7.173, 20.25], [6.469, 8.452, 16.508], [8.256, 9.592, 20.47], [2.896, 7.153, 18.441], [10.099, 3.148, 19.897], [9.963, 5.768, 22.422], [1.211, 4.649, 22.707], [2.965, 0.512, 22.418], [2.964, 5.759, 22.412], [9.932, 1.178, 19.51], [9.965, 0.517, 22.41], [4.495, 5.731, 16.887], [1.326, 5.711, 18.743], [6.465, 7.235, 23.804], [1.213, 0.834, 24.231], [4.722, 4.371, 20.639], [3.31, 7.391, 16.376], [1.21, 3.276, 24.181], [9.997, 6.843, 18.221], [1.631, 9.178, 16.33], [4.71, 3.277, 24.185], [7.956, 5.941, 18.38], [2.963, 3.233, 22.225], [6.252, 7.216, 18.455], [6.475, 3.217, 20.107], [8.212, 6.088, 24.237], [5.075, 3.512, 15.388], [1.627, 1.752, 20.056], [4.621, 7.164, 20.362], [10.305, 3.769, 15.73], [9.964, 8.49, 22.224], [6.464, 8.489, 22.22], [6.418, 8.448, 20.099], [9.965, 7.238, 23.809], [4.714, 6.086, 24.226], [4.727, 9.68, 20.48], [9.965, 3.241, 22.223], [8.295, 4.153, 20.552], [2.965, 7.232, 23.8], [2.964, 8.485, 22.216], [9.966, 1.984, 23.805], [6.466, 0.516, 22.413], [6.465, 1.982, 23.808], [4.643, 0.296, 18.176], [6.489, 9.714, 18.494], [8.216, 0.834, 24.231], [1.214, 9.899, 22.702], [2.965, 1.982, 23.809], [9.899, 8.212, 20.154], [3.37, 0.944, 16.654], [8.214, 8.529, 24.177], [2.93, 8.457, 20.106], [4.714, 8.527, 24.174], [8.216, 3.276, 24.179], [4.714, 4.644, 22.706], [6.465, 5.764, 22.415], [8.215, 4.651, 22.709], [4.513, 8.934, 17.041], [6.363, 4.627, 18.652], [1.042, 9.751, 20.601], [1.216, 8.528, 24.175], [4.716, 9.898, 22.702], [3.092, 4.517, 18.682], [8.346, 0.367, 18.362], [1.216, 6.087, 24.232], [1.167, 4.445, 20.585], [6.459, 3.237, 22.228], [1.661, 5.834, 16.658], [6.014, 5.29, 15.447], [0.76, 3.747, 18.31], [4.697, 5.787, 18.904], [1.301, 1.247, 15.131], [7.394, 6.474, 16.457], [10.074, 2.47, 13.643], [6.126, 0.974, 16.893], [5.073, 7.232, 15.17], [4.548, 2.024, 19.383], [6.472, 2.095, 15.338], [1.062, 0.973, 17.629], [10.324, 9.483, 18.539], [7.343, 1.675, 19.428], [8.9, 4.137, 18.089], [2.043, 4.197, 14.264], [10.223, 8.399, 16.782], [4.23, 7.381, 13.317], [10.071, 7.314, 15.206], [6.567, 9.231, 14.682], [2.162, 3.207, 16.455], [2.488, 7.049, 14.522], [0.837, 5.855, 14.791], [8.386, 9.193, 16.908]]}, "notes_on_the_results": {"known_limit": "Where our DFT code holds a lanthanide's 4f shell in the core, it uses pslibrary's PAW files with an added f projector. That projector was set by agreement with VASP, so a repeat in VASP isn't wholly independent. "}, "run_times": ["melt and quench of 2 cells with the learned potential PET-MAD, 64 runs (167 atoms): 2,183 to 5,127 s each on 4 vCPUs (AMD EPYC, Intel Xeon).", "r²SCAN relaxation in our DFT code, 128 runs (167 atoms): 126 to 1,354 s each on 16 vCPUs (AMD EPYC, Intel Xeon).", "HSE06 single point in our DFT code, 3 runs (167 atoms): 932 to 1,155 s each on 16 vCPUs (Intel Xeon)."]}